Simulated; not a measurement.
{"formula": "Ca2GeSi2", "space_group": "C2/m", "property": "band gap", "method": {"name": "HSE06, without phonons or spin–orbit coupling", "program": "dft", "known_error": "In our tests HSE06 closed several narrow gaps, of up to 0.3 eV, and an optical one of 0.75 eV. A zero can also be false where the real crystal has a lower symmetry."}, "values": {"band_gap_eV": 0.0}, "structure": {"cell": {"a": 11.384, "b": 4.35, "c": 10.127, "beta": 115.38}, "sites": [["Ca", "4i", 0.1088, 0, 0.4104], ["Ca", "4i", 0.2728, 0, 0.8421], ["Ge", "4i", 0.478, 0, 0.1996], ["Si", "4i", 0.065, 0, 0.9372], ["Si", "4i", 0.3966, 0, 0.3892]], "relaxed_in": "r²SCAN", "starting_structure": "a calculated one from the Alexandria database"}, "ground_state": {"method": "r²SCAN", "program": "dft", "energy_above_hull_meV_per_atom": 96, "band_gap_eV": 0.0, "magnetic_order": "none"}, "run_times": {"this_property": ["HSE06 single point with band energies (10 atoms, 100 k-points, bands at 11 k-points): 23 s on 16 vCPUs (AMD EPYC)."]}}